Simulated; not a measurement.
{"formula": "NdBrF2", "space_group": "R-3m", "property": "band gap", "method": {"name": "HSE06, without phonons or spin–orbit coupling", "program": "our DFT code"}, "notes": ["Real 4f levels can lie within the gap, and absorb light below it.", "Coordinates of k are in the reciprocal axes of the conventional cell.", "The remaining notes are on the crystal's structure and ground state.", "Nd is calculated as trivalent, with its 4f electrons held in the core, so their moment and levels are left out. Its PAW file is pslibrary's, regenerated with an added f projector that was set by agreement with VASP."], "values": {"band_gap_eV": 6.24, "gap_type": "direct", "valence_top_at": "Γ", "conduction_bottom_at": "Γ", "least_direct_gap_eV": 6.24}, "structure": {"cell": {"a": 4.077, "c": 31.684}, "sites": [["Nd", "6c", 0, 0, 0.1119], ["Br", "6c", 0, 0, 0.2843], ["F", "6c", 0, 0, 0.1863], ["F", "6c", 0, 0, 0.4508]], "relaxed_in": "r²SCAN+rVV10", "starting_structure": "a calculated one, made by putting other elements into a structure from the Materials Project or the Crystallography Open Database and relaxing it with the learned potential PET-OMat"}, "ground_state": {"method": "r²SCAN+rVV10", "program": "our DFT code", "energy_above_hull_meV_per_atom": 0, "band_gap_eV": 5.51, "magnetic_order_without_4f_moments": "none"}, "notes_on_the_results": {"notes": ["The valence bands are as high at the zone-boundary point k = (0, 0, 1.5), to within 0.01 eV."], "on_the_method": {"known_error": "In our tests on 19 halides to which it gave over 6 eV, HSE06 was 2 eV narrower than the measured gap on average."}}, "run_times": {"this_property": ["Our DFT code, HSE06 single point with band energies (8 atoms, 49 k-points, bands at 3 k-points): 30 s on 16 vCPUs (Intel Xeon)."]}}